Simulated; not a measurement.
{"formula": "Rb2KEuCl6", "space_group": "R-3m", "property": "orbital make-up of the electronic states", "method": {"name": "r²SCAN+rVV10, with Löwdin's projections of the states", "program": "our DFT code", "known_error": "In our tests on 61 crystals, our DFT code and VASP agreed within 0.05 eV on a centre and 1 point on a share nine times in ten, but another choice of orbitals often changes a share by 10 to 60% of itself, and typically moves a centre by 0.1 eV, or by 0.3 for an early metal's d and 0.7 for a metal's p."}, "notes": ["Our DFT code projects the states on free atoms' orbitals, made orthogonal by Löwdin's method, and our own script averages over energy, so counts and shares are approximate.", "The remaining notes are on the crystal's structure and ground state.", "r²SCAN puts Eu's filled 4f levels too high, which narrows the gap of a compound of divalent Eu or closes it, and its volume can be 5% too small. It also binds trivalent Eu too weakly, by about 0.6 eV for each Eu atom beyond its usual error, in our test against measurement.", "Beside the open 4f shell of trivalent Ce, Eu or Yb, the gap in r²SCAN+rVV10 usually opens at the 4f levels, and was 4 to 8 times too narrow in our tests on five oxides.", "r²SCAN+rVV10 can choose the wrong magnetic order, or give one to a crystal that really has none."], "caution": "The crystal's structure or ground state is in some doubt; see the notes after the results.", "structure": {"cell": {"a": 7.603, "c": 21.288}, "sites": [["Rb", "6c", 0, 0, 0.2188], ["K", "3a", 0, 0, 0], ["Eu", "3b", 0, 0, 0.5], ["Cl", "18h", 0.1649, 0.8351, 0.097]], "relaxed_in": "r²SCAN+rVV10", "starting_structure": "a calculated one from the Materials Project"}, "values": {"filled_shells": null, "shares_of_the_band_edges_percent": null}, "ground_state": {"method": "r²SCAN+rVV10", "program": "our DFT code", "energy_above_hull_meV_per_atom": 74, "magnetic_order": "ferromagnetic", "kind_of_order_is_decided_in_this_method": false}, "notes_on_the_results": {"notes": ["A run for this analysis departs from the ground state's: the bands overlap by at least 0.02 eV where they had a gap of 0.47, though this report still divides filled states from empty ones at the valence-band top. So one of the two isn't converged, or they are in different states. For that reason its figures, which follow, don't count as the crystal's values. Filled states per atom, of the shells that this analysis covers, with their centre, and in brackets their mean energies around the 10% and the 90% mark: Rb 4p, 6.0 electrons at −9.59 eV (−9.61 to −9.56); K 3p, 6.0 electrons at −11.58 eV (−11.70 to −11.53); Eu 5d, 1.8 electrons at −4.56 eV (−13.91 to −1.85); Eu 4f, 7.0 electrons at −0.86 eV (−1.72 to −0.09); Cl 3p, 5.6 electrons at −1.65 eV (−2.42 to −0.94). Energies are from the valence-band top, and states are counted down to −12 eV, or −17 for Rb 4p, K 3p, Eu 5d and Cl 3p. A shell may have gaps between its marks, and a little weight in a distant band can pull either one far out. The d shell of Eu is wide enough to take in part of its neighbours' states, so its count can be too high.", "A run for this analysis departs from the ground state's: the bands overlap by at least 0.02 eV where they had a gap of 0.47, though this report still divides filled states from empty ones at the valence-band top. So one of the two isn't converged, or they are in different states. For that reason its figures, which follow, don't count as the crystal's values. States within 0.3 eV of the valence-band top: 77% Eu 4f and 21% Cl 3p. The highest filled state itself is 68% Eu 4f and 31% Cl 3p. States within 0.3 eV of the conduction-band bottom: 69% Eu 4f and 30% Cl 3p. The lowest empty state itself is 70% Eu 4f and 29% Cl 3p. The analysis covers only Eu 5d, Eu 4f and Cl 3p, so any other shell, such as the s of Rb, K and Eu, counts among the other orbitals, however large its part. The other spin's edge lies 0.30 eV below the top and 3.96 eV above the bottom. The top and the bottom have the same spin.", "The remaining notes are on the crystal's structure and ground state.", "The crystal's relaxation moved far from the starting structure.", "The crystal's relaxation began in space group Fm-3m with 10 atoms in the primitive cell, and didn't keep that symmetry.", "Its Eu has a moment of about 6 μB, which marks it as trivalent, or nearly so. The real trivalent ion has no moment in its ground state, since its orbital moment, which is left out here, cancels its spin. r²SCAN+rVV10 also puts its one empty majority-spin 4f level at or just above the Fermi level, which closes any real gap or makes it far too narrow.", "The magnetic order is undecided, since the lowest states are too close to rank with confidence. The spins lie 7.6 Å or more apart and hardly couple, so they would be paramagnetic at all but the lowest temperatures."]}, "run_times": {"this_property": ["Our DFT code, r²SCAN+rVV10 single point with density of states, 2 runs (10 atoms, 10×10×10 k-mesh for the density of states, spin-polarised): 1.9 min (6×6×6 k-mesh) and 2.6 min (8×8×8 k-mesh) on 16 vCPUs (Intel Xeon)."]}}